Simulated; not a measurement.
{"formula": "Sr3V2H2O5", "space_group": "Immm", "property": "lattice thermal conductivity", "of": {"temperature_K": 600}, "method": {"name": "the phonons' Boltzmann equation with three-phonon, four-phonon and isotope scattering but none by spins, and wave-like tunnelling between branches, on forces from r²SCAN", "program": "The DFT code, phono3py 4.13 and FourPhonon 1.3, with our own scripts for the force constants", "known_error": "In our test of r²SCAN near 300 K on 7 crystals with such strongly damped phonons, it was typically a factor of 1.4 from the measured value, and mostly too low. None of those was a metal or a magnet, or held hydrogen."}, "notes": ["The crystal is taken as perfectly ordered, and any mixing of its elements on one kind of site, as in a solid solution, would usually lower the conductivity, and greatly if their masses differ widely.", "The conductivity is a mean over directions, for the perfect lattice as it is at 0 K, whether or not that survives to this temperature.", "The force constants were fitted to the forces in 58 randomly displaced supercells, with Born charges found by perturbation theory with PBEsol+U, on the crystal as relaxed in that, with a U of 2.4 eV on V.", "The strongest bonds set the cubic forces' share, which says little of a loosely held atom.", "The carriers' medians are weighted by the heat that each mode carries, and that of the free path needn't be the product of the other two. These medians follow whichever modes still carry the heat, so more scattering can raise them.", "Branches are counted from the lowest at each wavevector.", "The phonons' mesh has 726 wavevectors, and a listed mode's share of the heat is that of all its equivalent wavevectors together. The modes nearest Γ also stand for the longer waves that the mesh misses, so their shares, and those of the lowest frequencies, depend on the mesh.", "Tunnelling between branches is in the conductivity, and is left out of the shares of the heat and of the medians.", "Hydrogen's zero-point motion is large, and its effect on the force constants is left out. In our test, r²SCAN gave LiH 1.5 times its measured conductivity, and NaH 3 times a pressed pellet's.", "An element's sites are numbered in the order in which the structure lists them.", "The heat capacity and the diffusivity too are the vibrations' alone.", "Wavevectors q are in the reciprocal axes of the conventional cell.", "The remaining notes are on the crystal's structure and ground state.", "r²SCAN can choose the wrong magnetic order, or give one to a crystal that really has none."], "caution": "Some of these results are doubtful; see the notes after them.", "structure": {"cell": {"a": 3.66, "b": 3.908, "c": 20.593}, "sites": [["Sr", "2a", 0, 0, 0], ["Sr", "4i", 0, 0, 0.1861], ["V", "4i", 0, 0, 0.4035], ["O", "2c", 0.5, 0.5, 0], ["O", "4i", 0, 0, 0.3071], ["O", "4j", 0.5, 0, 0.0951], ["H", "4j", 0.5, 0, 0.4037]], "relaxed_in": "r²SCAN", "starting_structure": "a calculated one from the Materials Cloud three-dimensional crystals database, as copied in the data set Massive Atomic Diversity"}, "values": {"conductivity_W_per_m_K": 3.9, "conductivity_by_axis_W_per_m_K": {"a": 3.5, "b": 5.0, "c": 3.1}, "isotopically_pure_conductivity_W_per_m_K": 3.9, "conductivity_in_100_nm_grains_W_per_m_K": 3.0, "conductivity_by_axis_within_one_100_nm_grain_W_per_m_K": {"a": 2.8, "b": 4.0, "c": 2.1}, "frequency_below_which_heat_is_carried_in_100_nm_grains_cm-1": {"50%": 101, "90%": 493}, "percent_of_heat_by_the_lowest_three_branches_in_100_nm_grains": 50, "lattice_thermal_diffusivity_mm2_per_s": 1.3, "isochoric_heat_capacity_MJ_per_m3_K": 3.01, "heat_carriers": {"median_free_path_nm": 18, "median_speed_km_per_s": 3.7, "median_lifetime_ps": 3.8, "percent_of_heat_capacity_that_carries_half_the_heat": 0.59}, "frequency_below_which_heat_is_carried_cm-1": {"50%": 72, "90%": 396}, "percent_of_heat_by_frequency_cm-1": {"0 to 100": 62, "100 to 200": 17, "200 to 300": 7, "300 to 400": 4, "400 to 500": 3, "500 to 600": 2, "600 to 700": 3, "over 700": 3}, "percent_of_heat_by_branch": {"1": 14, "2": 28, "3": 21, "4": 3, "5": 4, "6": 2, "7 to 36": 29}, "modes_that_carry_the_most_heat": [{"branch": 2, "at": "q = (0, 0, 1/3)", "equivalent_wavevectors": 2, "frequency_cm-1": 23, "speed_km_per_s": 4.1, "lifetime_ps": 100, "percent_of_heat": 4.6}, {"branch": 3, "at": "q = (0, 1/11, 1/3)", "equivalent_wavevectors": 4, "frequency_cm-1": 69, "speed_km_per_s": 6.9, "lifetime_ps": 11, "percent_of_heat": 3.9}, {"branch": 2, "at": "q = (0, 1/11, 0)", "equivalent_wavevectors": 2, "frequency_cm-1": 34, "speed_km_per_s": 4.3, "lifetime_ps": 44, "percent_of_heat": 3.9}, {"branch": 3, "at": "q = (1/11, 0, 0)", "equivalent_wavevectors": 2, "frequency_cm-1": 51, "speed_km_per_s": 6.0, "lifetime_ps": 17, "percent_of_heat": 3.1}, {"branch": 3, "at": "q = (1/11, 0, 1/3)", "equivalent_wavevectors": 4, "frequency_cm-1": 61, "speed_km_per_s": 6.1, "lifetime_ps": 10, "percent_of_heat": 3.0}, {"branch": 3, "at": "q = (0, 1/11, 0)", "equivalent_wavevectors": 2, "frequency_cm-1": 57, "speed_km_per_s": 6.8, "lifetime_ps": 13, "percent_of_heat": 2.9}, {"branch": 3, "at": "q = (0, 0, 1/3)", "equivalent_wavevectors": 2, "frequency_cm-1": 38, "speed_km_per_s": 7.0, "lifetime_ps": 21, "percent_of_heat": 2.8}, {"branch": 2, "at": "q = (1/11, 1/11, 1/3)", "equivalent_wavevectors": 8, "frequency_cm-1": 51, "speed_km_per_s": 3.7, "lifetime_ps": 13, "percent_of_heat": 2.5}], "heat_capacity_weighted_anharmonic_linewidth_percent_of_frequency": 4.6, "cubic_forces_at_classical_thermal_displacements_percent_of_harmonic": 20, "four_phonon_percent_of_heat_carrying_phonons_scattering": 12, "tunnelling_percent_of_conductivity": 11}, "ground_state": {"method": "r²SCAN", "program": "dft", "energy_above_hull_meV_per_atom": 0, "magnetic_order": "antiferromagnetic"}, "notes_on_the_results": {"notes": ["The forces are those of the antiferromagnetic state that was calculated, at 0 K. Its spins then have less symmetry than the crystal, so the fit averages the force constants over their domains, and misses the harmonic forces by 2.3%. Heat that the spins carry is left out, and so is their scattering of phonons. That scattering would lower the lattice's part, above all where the spins are disordered. In our test at 300 K, MnF₂, MnO and MnTe, and NiO and Fe₂O₃ with a U, came out at 0.7 to 1.4 times their measured conductivities, but Cr₂O₃ at 3.4 times.", "The conductivity would be 27% higher without four-phonon scattering, and 1% lower in the relaxation-time approximation. The rise without four-phonon scattering is more than those collisions' share suggests, partly since it rests on modes with little other scattering, which are sampled coarsely.", "Our own correction for the longest sound waves, which phono3py's mesh samples poorly, gives 13% of the conductivity.", "The grains' walls are taken to scatter every phonon. The conductivity in grains includes 0.45 W/(m K) of tunnelling, which was calculated again with the walls' scattering added to the modes' widths. The values by axis within one grain include tunnelling.", "Tunnelling isn't calculated again for the mean values without four-phonon scattering and with one isotope of each element, but is held at 0.45 W/(m K).", "By the fitted force constants, the lowest optical mode at Γ is 97 cm⁻¹, moving the atoms mostly along a, with 73% of its kinetic energy on Sr (73% on Sr2), 16% on V and 11% on O; and the lowest mode of the waves that double the cell, at the zone-boundary point q = (0, 0, 1), is 52 cm⁻¹, moving the atoms mostly along a, with 58% of its kinetic energy on Sr (36% on Sr1 and 21% on Sr2), 25% on V and 17% on O. A mode can be low because its atoms are heavy, so these shares needn't show which atom is held most loosely.", "At 600 K its phonons are strongly damped. Heat then also shifts their frequencies, which is left out, and can change the value by a third or more.", "A separate calculation of its harmonic spectrum, by frozen waves, found no imaginary mode at its own wavevectors.", "The remaining notes are on the crystal's structure and ground state.", "Without a U, the gap in r²SCAN of a compound with moments on an open d shell can be several times too narrow."]}, "run_times": {"this_property": ["Drawing of randomly displaced supercells: 3 s on 4 vCPUs (Intel Xeon).", "r²SCAN single point, 62 runs (spin-polarised): from 27 s (72 atoms, 12 k-points) to 1.7 min (120 atoms, 12 k-points) on 16 vCPUs (AMD EPYC), summing to 57 min.", "PBEsol+U single point, 4 runs (24 atoms, spin-polarised): from 11 s (24 k-points, light settings) to 19 s (40 k-points) on 4 vCPUs (AMD EPYC), summing to 59 s.", "PBEsol+U single point (24 atoms, 162 k-points, spin-polarised): 13 s on 16 vCPUs (AMD EPYC).", "PBEsol+U search for the lowest filling of the orbitals, 2 runs (24 atoms, 10 k-points, spin-polarised, light settings): 6 to 22 s each on 4 vCPUs (AMD EPYC).", "PBEsol+U relaxation (24 atoms, 40 k-points, spin-polarised, 5 steps): 10 s on 16 vCPUs (AMD EPYC).", "PBEsol+U single point with band energies, 2 runs (24 atoms, 162 k-points, spin-polarised): 19 s (bands at 20 k-points) and 32 s (bands at 103 k-points) on 16 vCPUs (AMD EPYC).", "PBEsol+U DFPT permittivity and Born charges with their ground state (24 atoms, 108 k-points, further k-points of its own for the field's response, spin-polarised): 2.0 min on 16 vCPUs (AMD EPYC).", "phono3py and FourPhonon, phonon Boltzmann transport with three-phonon scattering and randomly sampled four-phonon processes, after a fit of force constants to given forces (12 atoms, 726 three-phonon q-points): 4.3 min on 16 vCPUs (Intel Xeon).", "Together these used 17 vCPU-hours."]}}